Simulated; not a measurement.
{"formula": "VNi14Al", "space_group": "P4/mmm", "property": "magnetocrystalline anisotropy and orbital moments", "method": {"name": "r²SCAN with spin–orbit coupling, in the projected form, by second variation, summed by tetrahedra, without the spins' canting", "program": "dft", "known_error": "On 20 ferromagnetic metals in our tests, given their measured structures and orders, it had the measured easy direction for 16 and the anisotropy constant within a factor of two for 10, but another order can reverse its sign. r²SCAN has no unique form for spins that can tilt. On 60 random magnets with small cells, in the DFT code but with smearing, older PAW data and coarser k-meshes, the spin–orbit part in its multicollinear form, which we trust less, differed from the projected form's by a median of 21%, and had the other sign for 6."}, "notes": ["The anisotropy field is 2K/M, the magnetic hardness is √(K/μ₀M²), and the bound on the energy product is for a coercivity as large as that field.", "The anisotropy is for 0 K, and includes the dipolar energy. We haven't tested the orbital moments against measurements.", "The remaining notes are on the crystal's structure and ground state.", "r²SCAN can give a metal moments that are too large, or that the real one lacks, and can choose the wrong order."], "values": {"anisotropy_constant_MJ_per_m3": 0.59, "anisotropy_energy_meV_per_magnetic_atom": 0.049, "easy_axis": "c", "direction_is_clear_of_the_k_point_error": true, "anisotropy_field_T": 3.4, "magnetic_hardness_parameter": 1.96, "bound_on_the_energy_product_kJ_per_m3": 38, "spin_magnetisation_T": 0.44, "orbital_moments_μB": {"spins along c": {"V": -0.015, "Ni1": 0.075, "Ni2": 0.079, "Ni3": 0.041, "Ni4": 0.012, "Ni5": 0.033}, "spins along a": {"V": -0.007, "Ni1": 0.08, "Ni2": 0.077, "Ni3": 0.048, "Ni4": 0.015, "Ni5": 0.029}}}, "structure": {"cell": {"a": 4.953, "c": 6.997}, "sites": [["V", "1a", 0, 0, 0], ["Ni", "1b", 0, 0, 0.5], ["Ni", "1d", 0.5, 0.5, 0.5], ["Ni", "2e", 0, 0.5, 0.5], ["Ni", "2f", 0, 0.5, 0], ["Ni", "8r", 0.2489, 0.2489, 0.2523], ["Al", "1c", 0.5, 0.5, 0]], "relaxed_in": "r²SCAN", "starting_structure": "a calculated one from the Alexandria database"}, "ground_state": {"method": "r²SCAN", "program": "dft", "energy_above_hull_meV_per_atom": 34, "magnetic_order": "ferrimagnetic"}, "notes_on_the_results": {"notes": ["In the calculated order, spins are parallel out to 2.47 Å, and opposed in all of the Ni5–V pairs at 2.48 Å and in none of the Ni5–Ni5 pairs at 2.49 Å. That leaves out the Ni atoms with smaller moments. An element's sites are numbered as they come in the structure. The real crystal's pattern can be another.", "Spin–orbit coupling is added to the collinear state by second variation. In r²SCAN the spin moments within atomic spheres are V −0.65, Ni1 0.99, Ni2 0.78, Ni3 0.74, Ni4 0.28, Ni5 0.52, Al −0.03 μB. The magnetic atoms are taken to be those of V, Ni1, Ni2, Ni3 and Ni5.", "The easy axis is c. Spins at right angles to it, along a, cost 0.049 meV per magnetic atom more, so K = 0.59 MJ/m³, to within about 0.13 from the k-points and how they are summed.", "In meV per magnetic atom, the energy along a less that along c is made of +0.0300 from spin–orbit coupling in second variation with smearing, +0.0211 from removing the smearing and −0.0024 from the dipolar fields between the atoms (without a sample's shape). Half the change in each element's spin–orbit energy is V +0.0002, Ni +0.0294, Al +0.0001. That splits what two elements cause together equally between them, and would add up to the first part if second order were exact. The shares leave out what removing the smearing adds, so they are at best a rough guide to which element causes the anisotropy.", "Orbital moments are means over a site's atoms, projected on orthogonalised (Löwdin) atomic orbitals, in second variation, and positive where parallel to the atom's spin.", "The dipolar part is summed over the spin density of the run without spin–orbit coupling. It leaves out each atom's field on itself, taking an atom to be all the points that lie nearest to it.", "In its projected form, r²SCAN sees the spin density only along the direction that is being tested, so a tilt of the spins away from that direction has no exchange field. Symmetry lets the spins cant when they lie along some of these directions. The projected form leaves out the energy of that canting, which can exceed the whole anisotropy, and reverse its sign.", "By the DFT code's own check, the state without spin–orbit coupling may be unstable. No lower one was sought, and it could have another anisotropy.", "The finest k-mesh has 5,832 points. The directions' energies are summed on it by tetrahedra, which have no smearing but converge more slowly with the k-mesh. The density, the spin and orbital moments and the elements' shares have a Gaussian smearing of 0.1 eV. The PAW data and the cutoff, of 528 eV, are the defaults of the DFT code."]}, "run_times": {"this_property": ["r²SCAN single point (16 atoms, 216 k-points, spin-polarised): 25 s on 8 vCPUs (Intel Xeon).", "NumPy and SciPy, dipolar sum over the spin density: 7 s on 8 vCPUs (Intel Xeon).", "r²SCAN single point with force-theorem magnetic anisotropy, continued from the converged state, 2 runs (16 atoms, 216 k-points, spin-polarised): 3.6 min (1,728-point k-mesh for the non-self-consistent bands) and 6.4 min (5,832-point k-mesh for the non-self-consistent bands) on 8 vCPUs (Intel Xeon).", "Together these used 84 vCPU-minutes."]}}